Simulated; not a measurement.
{"formula": "K2Na4Be2O5", "space_group": "P4_2/mnm", "property": "point defect", "of": {"defect": "Be vacancy"}, "method": {"name": "HSE06 supercell at one k-point, with the atoms held where r²SCAN left them after a search in PBEsol, and corrected for its size", "program": "VASP 6.6.1, with our DFT code for the band gap and the permittivities, and pydefect 0.10.1 for the correction", "known_error": "This sort of defect wasn't checked systematically, but donors' levels deeper than 0.1 eV were 0.3 eV from measured ones on average, and anion vacancies' 0.5 eV; it binds localised holes less deeply than our study in r²SCAN, by up to 2 eV in the widest gaps."}, "notes": ["Charges from +2 to −2 were calculated, in a supercell of 104 atoms whose images lie 11.8 Å apart. There, at one mean-value k-point, away from Γ, VASP relaxed 28 defect structures with PBEsol, and then, with r²SCAN, the best at each charge that the defect held. A relaxation stops, often at its first step in the second functional, once it is predicted to gain under 4 meV more in the first or 8 meV in the second, and that gain is counted. One that runs out of steps may have up to 50 meV left. The size correction (after Kumagai and Oba) uses a static permittivity of 6.4 to 7.3 by axis.", "VASP then ran HSE06 on six of the defect's structures and on the perfect cell, with the atoms held. Those are the states that were stable in r²SCAN or might become so, and the hybrid hasn't tested any other charge. The valence-band top is the perfect cell's highest level, moved by r²SCAN's step from its k-point to the true top, and the gap of 4.1 eV is HSE06's by our DFT code.", "The remaining notes are on the crystal's structure and ground state.", "The gap in r²SCAN is typically 20 to 30% too narrow, by our tests."], "caution": "Some of these results are doubtful; see the notes after them.", "values": {"stable_charges": null, "transition_levels": null}, "structure": {"cell": {"a": 5.923, "c": 9.948}, "sites": [["K", "4f", 0.32, 0.32, 0], ["Na", "4d", 0, 0.5, 0.25], ["Na", "4e", 0, 0, 0.2256], ["Be", "4g", 0.1873, 0.8127, 0], ["O", "2a", 0, 0, 0], ["O", "8j", 0.2257, 0.2257, 0.3619]], "relaxed_in": "r²SCAN", "starting_structure": "a calculated one from the Materials Project"}, "ground_state": {"method": "r²SCAN", "program": "our DFT code", "energy_above_hull_meV_per_atom": 0, "magnetic_order": "none"}, "notes_on_the_results": {"notes": ["Its levels in HSE06 aren't settled, since not every run finished soundly.", "Counting from the valence-band top, the study from r²SCAN's energies, in the same gap, has (+2/+1) at 0.56 eV; (+1/−1) unsettled at 1.14 eV; (−1/−2) at 3.02 eV. That study's energy at a charge of −1 isn't plain r²SCAN's, whose self-interaction tends to spread a carrier. The trapped hole's energy is taken from its orbital, as calculated in the same structure without that carrier. Not all of that study's levels are settled.", "These further numbers aren't settled. By HSE06's own states, at +2, +1, 0, −1 and −2, (+2/+1) lies 0.92 eV above the valence-band top, (+1/−1) lies 1.50 eV above the valence-band top and (−1/−2) lies 1.78 eV below the conduction-band bottom."]}, "run_times": {"this_property": ["Our DFT code, r²SCAN single point (26 atoms, 36 k-points): 16 s on 4 vCPUs (Intel Xeon).", "Our DFT code, HSE06 single point with band energies (26 atoms, 18 k-points, bands at 1 k-point): 33 s on 16 vCPUs (AMD EPYC).", "Our DFT code, r²SCAN single point with band energies (26 atoms, 75 k-points, bands at 4 k-points): 12 s on 4 vCPUs (Intel Xeon).", "Our DFT code, r²SCAN DFPT Γ-point phonons, permittivity and Born charges with their ground state (26 atoms, 36 k-points, further k-points of its own for the field's response): 37 s on 16 vCPUs (AMD EPYC).", "pydefect, finite-size charge corrections, 37 runs: 2 to 5 s each on 4 vCPUs, summing to 97 s.", "Its runs, timed or not, include those on the perfect crystal, and the semilocal search for the defect's structures."]}}